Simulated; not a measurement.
{"formula": "Hf2FeNiBi2", "space_group": "I-42d", "property": "electric field gradients and quadrupole couplings", "method": {"name": "r²SCAN", "program": "our DFT code", "known_error": "In our tests on 74 crystals, 83 quadrupole couplings of various elements lay typically 10% from the measured ones, and within 25% four times in five, though small ones can be far off."}, "notes": ["The gradients are for atoms at rest. Vzz is the tensor's principal value of largest size. A coupling is the size of eQVzz/h, for the isotope's tabulated quadrupole moment Q (Stone, IAEA, INDC(NDS)-0833, 2021, and for Bi arXiv:2503.19488). The gradients are calculated with harder PAW data than usual, which can change the gradients at elements other than Bi by about a tenth.", "Spin–orbit coupling is left out, which can move the gradients at and beside Hf and Bi. In our tests it moved some heavy elements' by next to nothing, and Bi's in Bi₂Se₃ by over half.", "The gradient at Ni is less sure than the known error says. In our repeats of gradients over 0.3 × 10²¹ V/m² that passed our other checks, our DFT code's and VASP's sizes differed by over a quarter at 17 of 48 sites of Ni and 12 of 44 of Ir, against 4% of all others.", "The remaining notes are on the crystal's structure and ground state.", "r²SCAN puts the magnetic metals Cr, Fe and Co too low in energy beside many of their compounds, so one that has been made can seem unstable, most of all where that element is among its competing phases."], "caution": "Some of these results are doubtful; see the notes after them.", "structure": {"cell": {"a": 6.181, "c": 12.339}, "sites": [["Hf", "8d", 0.2431, 0.25, 0.125], ["Fe", "4a", 0, 0, 0], ["Ni", "4b", 0, 0, 0.5], ["Bi", "8d", 0.7517, 0.25, 0.125]], "relaxed_in": "r²SCAN", "starting_structure": "a calculated one from the Open Quantum Materials Database"}, "values": {"sites": {"Hf": {"Vzz_1e21_V_per_m2": -7.46, "asymmetry": 0.92, "isotope": "177Hf", "quadrupole_coupling_size_MHz": 608, "highest_NQR_line_MHz": 118}, "Fe": {"Vzz_1e21_V_per_m2": 0.29, "asymmetry": 0.0}, "Ni": {"Vzz_1e21_V_per_m2": -0.35, "asymmetry": 0.0, "isotope": "61Ni", "quadrupole_coupling_size_MHz": 1.37, "highest_NQR_line_MHz": 0.686}, "Bi": {"Vzz_1e21_V_per_m2": -11.2, "asymmetry": 0.86, "Vzz_axis": "at 35° to its shortest bond (to Fe)", "isotope": "209Bi", "quadrupole_coupling_size_MHz": 114, "highest_NQR_line_MHz": 17.8}}}, "ground_state": {"method": "r²SCAN", "program": "our DFT code", "energy_above_hull_meV_per_atom": 69, "magnetic_order": "none"}, "notes_on_the_results": {"notes": ["By Löwdin's projections, Bi's p orbital along the axis of Vzz holds 1.23 electrons, and the two across it 1.23 each on average. These counts move charge from anions to cations, so they compare only between sites with like neighbours, and to about 0.03 electron. In our tests an imbalance of under 0.2 electron followed the gradient poorly.", "Where the asymmetry is near 1, Vzz's sign and axis say little.", "The remaining notes are on the crystal's structure and ground state.", "Spin–orbit coupling narrows the gap in r²SCAN little, if at all. In our tests on such compounds of Pb, Bi or Po, that gap was typically 20 to 30% narrower than HSE06's, which may itself be too wide."]}, "run_times": {"this_property": ["Our DFT code, r²SCAN single point with electric field gradients (12 atoms, 144 k-points, 800 eV cutoff): 69 s on 4 vCPUs (AMD EPYC).", "Our DFT code, r²SCAN single point (12 atoms, 144 k-points): 32 s on 4 vCPUs (AMD EPYC).", "Together these used 6.7 vCPU-minutes."]}}